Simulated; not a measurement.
{"formula": "Rb2NaCaBr5", "space_group": "Cmc2_1", "property": "band gap", "method": {"name": "HSE06, without phonons or spin–orbit coupling, but for the values that name the coupling", "program": "dft"}, "notes": ["The change that spin–orbit coupling makes to the gap is from HSE06 made self-consistent with it.", "Coordinates of k are in the reciprocal axes of the conventional cell."], "caution": "The crystal's structure or ground state is in some doubt; see the notes after the results.", "structure": {"cell": {"a": 4.446, "b": 19.08, "c": 14.161}, "sites": [["Rb", "4a", 0, 0.1049, 0], ["Rb", "4a", 0, 0.1351, 0.3885], ["Na", "4a", 0, 0.4821, 0.2242], ["Ca", "4a", 0, 0.2108, 0.6754], ["Br", "4a", 0, 0.0648, 0.6292], ["Br", "4a", 0, 0.2785, 0.0391], ["Br", "4a", 0, 0.309, 0.3095], ["Br", "4a", 0, 0.3618, 0.6904], ["Br", "4a", 0, 0.4939, 0.9136]], "relaxed_in": "r²SCAN+rVV10", "starting_structure": "a calculated one from the Alexandria database"}, "values": {"band_gap_eV": 5.36, "gap_type": "direct", "valence_top_at": "Γ", "conduction_bottom_at": "Γ", "least_direct_gap_eV": 5.36, "band_gap_with_spin_orbit_eV": 5.2, "least_direct_gap_with_spin_orbit_eV": 5.2}, "ground_state": {"method": "r²SCAN+rVV10", "program": "dft", "energy_above_hull_meV_per_atom": 33, "band_gap_eV": 4.74, "magnetic_order": "none"}, "notes_on_the_results": {"notes": ["The valence bands are as high at a point near k = (0.07, 0.17, 0), to within 0.01 eV.", "The remaining notes are on the crystal's structure and ground state.", "The crystal's relaxation moved far from the starting structure."], "on_the_method": {"known_error": "In our tests on ten ionic halides to which it gave 4 to 6 eV, HSE06 was 1.1 to 2.6 eV narrower than the measured band gap."}}, "run_times": {"this_property": ["HSE06 single point with band energies (18 atoms, 10 k-points, bands at 5 k-points): 28 s on 16 vCPUs (Intel Xeon).", "r²SCAN+SOC single point with band energies (18 atoms, 10 k-points, with a search for the band edges over many further k-points): 21 s on 16 vCPUs (Intel Xeon).", "HSE06+SOC single point with band energies (18 atoms, 10 k-points, bands at 2 k-points): 90 s on 32 vCPUs (Intel Xeon).", "r²SCAN single point, 2 runs (18 atoms): 11 s (20 k-points) and 24 s (80 k-points) on 4 vCPUs (AMD EPYC).", "r²SCAN single point with band energies, 2 runs (18 atoms, 20 k-points): 13 s (bands at 54 k-points) and 20 s (bands at 24 k-points) on 16 vCPUs.", "Together these used 72 vCPU-minutes."]}}